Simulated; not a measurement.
{"formula": "C8H16Cl2CuHg2N8", "space_group": "P-1", "property": "electric field gradients and quadrupole couplings", "method": {"name": "r²SCAN+rVV10", "program": "dft", "known_error": "These runs use the DFT code's usual PAW data, as the ground state did."}, "notes": ["The gradients are for atoms at rest. Vzz is the tensor's principal value of largest size. A coupling is the size of eQVzz/h, for the isotope's tabulated quadrupole moment Q (Stone, IAEA, INDC(NDS)-0833, 2021). A site's number counts its element's sites in the structure's order.", "Spin–orbit coupling is left out, which can move the gradients at and beside Hg. In our tests it moved some heavy elements' by next to nothing, and Bi's in Bi₂Se₃ by over half.", "We haven't compared a gradient at Hg with measurement, so the known error doesn't cover it.", "The gradients are those of the magnetic state, whose order, uneven filling of the orbitals or slight distortion can give a site a gradient or an asymmetry that the structure's symmetry forbids. Where it makes a site's atoms differ, the largest is given. An NQR line leaves out the hyperfine field of that order, which would split it.", "Our tests had no ²H, and no ¹⁴N in a molecule. Where water or a CH₃, NH₃ or NH₄ group turns, a measured coupling is an average, and can be far smaller.", "The remaining notes are on the crystal's structure and ground state.", "Without a U, the gap in r²SCAN+rVV10 of a compound with moments on an open d shell can be several times too narrow.", "r²SCAN+rVV10 can choose the wrong magnetic order, or give one to a crystal that really has none."], "caution": "The crystal's structure or ground state is in some doubt; see the notes after the results.", "structure": {"cell": {"a": 6.135, "b": 7.853, "c": 9.955, "alpha": 71.36, "beta": 86.17, "gamma": 71.36}, "sites": [["Cu", "1a", 0, 0, 0], ["Hg", "2i", 0.3252, 0.2868, 0.5362], ["C", "2i", 0.0828, 0.8414, 0.7781], ["C", "2i", 0.1764, 0.6754, 0.9097], ["C", "2i", 0.3136, 0.2213, 0.7519], ["C", "2i", 0.3451, 0.2918, 0.3294], ["N", "2i", 0.1067, 0.0192, 0.1773], ["N", "2i", 0.2445, 0.749, 0.0142], ["N", "2i", 0.2963, 0.1852, 0.8737], ["N", "2i", 0.3505, 0.3023, 0.2105], ["H", "2i", 0.0274, 0.7977, 0.6963], ["H", "2i", 0.0394, 0.6166, 0.9549], ["H", "2i", 0.1578, 0.8945, 0.2589], ["H", "2i", 0.2144, 0.9077, 0.7343], ["H", "2i", 0.2439, 0.0687, 0.153], ["H", "2i", 0.2645, 0.6523, 0.1128], ["H", "2i", 0.3188, 0.5645, 0.8869], ["H", "2i", 0.3995, 0.7712, -0.0101], ["Cl", "2i", 0.191, 0.6756, 0.4713]], "relaxed_in": "r²SCAN+rVV10", "starting_structure": "a measured one from the Crystallography Open Database"}, "values": {"sites": {"Cu": {"Vzz_1e21_V_per_m2": -3.71, "asymmetry": 0.4, "isotope": "63Cu", "quadrupole_coupling_size_MHz": 19.7, "highest_NQR_line_MHz": 10.1}, "Hg": {"Vzz_1e21_V_per_m2": -83.2, "asymmetry": 0.16, "Vzz_axis": "towards a neighbouring C", "isotope": "201Hg", "quadrupole_coupling_size_MHz": 778, "highest_NQR_line_MHz": 391}, "C1": {"Vzz_1e21_V_per_m2": 3.0, "asymmetry": 0.34}, "C2": {"Vzz_1e21_V_per_m2": 3.09, "asymmetry": 0.23}, "C3": {"Vzz_1e21_V_per_m2": -5.12, "asymmetry": 0.03}, "C4": {"Vzz_1e21_V_per_m2": -5.13, "asymmetry": 0.05}, "N1": {"Vzz_1e21_V_per_m2": -5.24, "asymmetry": 0.46, "isotope": "14N", "quadrupole_coupling_size_MHz": 2.59, "highest_NQR_line_MHz": 2.24}, "N2": {"Vzz_1e21_V_per_m2": -5.74, "asymmetry": 0.31, "isotope": "14N", "quadrupole_coupling_size_MHz": 2.84, "highest_NQR_line_MHz": 2.34}, "N3": {"Vzz_1e21_V_per_m2": -9.03, "asymmetry": 0.03, "isotope": "14N", "quadrupole_coupling_size_MHz": 4.46, "highest_NQR_line_MHz": 3.38}, "N4": {"Vzz_1e21_V_per_m2": -8.96, "asymmetry": 0.04, "isotope": "14N", "quadrupole_coupling_size_MHz": 4.43, "highest_NQR_line_MHz": 3.37}, "H1": {"Vzz_1e21_V_per_m2": 2.6, "asymmetry": 0.05, "isotope": "2H", "quadrupole_coupling_size_MHz": 0.179, "highest_NQR_line_MHz": 0.137}, "H2": {"Vzz_1e21_V_per_m2": 2.63, "asymmetry": 0.05, "isotope": "2H", "quadrupole_coupling_size_MHz": 0.182, "highest_NQR_line_MHz": 0.138}, "H3": {"Vzz_1e21_V_per_m2": 3.02, "asymmetry": 0.1, "isotope": "2H", "quadrupole_coupling_size_MHz": 0.209, "highest_NQR_line_MHz": 0.161}, "H4": {"Vzz_1e21_V_per_m2": 2.63, "asymmetry": 0.05, "isotope": "2H", "quadrupole_coupling_size_MHz": 0.182, "highest_NQR_line_MHz": 0.139}, "H5": {"Vzz_1e21_V_per_m2": 3.27, "asymmetry": 0.1, "isotope": "2H", "quadrupole_coupling_size_MHz": 0.226, "highest_NQR_line_MHz": 0.175}, "H6": {"Vzz_1e21_V_per_m2": 3.36, "asymmetry": 0.1, "isotope": "2H", "quadrupole_coupling_size_MHz": 0.232, "highest_NQR_line_MHz": 0.18}, "H7": {"Vzz_1e21_V_per_m2": 2.66, "asymmetry": 0.06, "isotope": "2H", "quadrupole_coupling_size_MHz": 0.184, "highest_NQR_line_MHz": 0.141}, "H8": {"Vzz_1e21_V_per_m2": 3.24, "asymmetry": 0.09, "isotope": "2H", "quadrupole_coupling_size_MHz": 0.224, "highest_NQR_line_MHz": 0.173}, "Cl": {"Vzz_1e21_V_per_m2": -5.51, "asymmetry": 0.5, "isotope": "35Cl", "quadrupole_coupling_size_MHz": 10.9, "highest_NQR_line_MHz": 5.66}}}, "ground_state": {"method": "r²SCAN+rVV10", "program": "dft", "energy_above_hull_meV_per_atom": 236, "magnetic_order": "ferromagnetic", "kind_of_order_is_decided_in_this_method": false}, "notes_on_the_results": {"notes": ["The remaining notes are on the crystal's structure and ground state.", "Its volume ends 6% smaller than in the measured structure from which it began. The calculation leaves out thermal and zero-point expansion.", "The magnetic order is undecided, since the lowest states are too close to rank with confidence.", "The gap depends on the order: in r²SCAN+rVV10 and on the same k-points, another state, with opposed spins and no net moment, has a gap that is 0.06 eV wider."]}, "run_times": {"this_property": ["r²SCAN+rVV10 single point with electric field gradients (37 atoms, 120 k-points, spin-polarised): 46 s on 16 vCPUs (Intel Xeon)."]}}